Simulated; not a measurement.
{"formula": "Ce3Nd5N8", "space_group": "R-3m", "property": "plasma frequency and Fermi velocity", "method": {"name": "r²SCAN", "program": "Our DFT code and BoltzTraP2 26.3.1", "known_error": "In our tests on 28 metals, its plasma frequencies missed the measured ones by 13% in the median and were mostly too high, most of all in the magnets Fe and FeSn, at 1.7 and 2.6 times the measured."}, "notes": ["BoltzTraP2 interpolated the bands from 290 irreducible k-points. The sums over the Fermi surface are at 300 K, without spin–orbit coupling. The plasma frequency is Drude's, unscreened. All electrons are taken to have one mean free path λ, which isn't calculated. Correlations that make electrons heavier are left out.", "These are the figures of the magnetic order that is given, and can change much with that order.", "Where Ce's 4f states lie at the Fermi level, their correlation can make the real velocity and plasma frequency far lower.", "The remaining notes are on the crystal's structure and ground state.", "Nd is calculated as trivalent, with its 4f electrons held in the core, so their moment and levels are left out. Its PAW file is pslibrary's, regenerated with an added f projector that was set by agreement with VASP.", "r²SCAN leaves the 4f electron of trivalent Ce at the Fermi level, which can make an insulator a metal. A partly filled 4f shell has several states in r²SCAN, and a calculation can end in one that is up to 0.1 eV per atom above the lowest.", "r²SCAN can give a metal moments that are too large, or that the real one lacks, and can choose the wrong order."], "caution": "The crystal's structure or ground state is in some doubt; see the notes after the results.", "structure": {"cell": {"a": 7.237, "c": 17.736}, "sites": [["Ce", "9d", 0.5, 0, 0.5], ["Nd", "3a", 0, 0, 0], ["Nd", "3b", 0, 0, 0.5], ["Nd", "9e", 0.5, 0, 0], ["N", "6c", 0, 0, 0.2468], ["N", "18h", 0.1639, 0.8361, 0.086]], "relaxed_in": "r²SCAN", "starting_structure": "a calculated one from the Alexandria database"}, "values": {"plasma_frequency_eV": 2.15, "rms_fermi_velocity_1e5_m_per_s": 2.73, "resistivity_times_mean_free_path_1e-16_ohm_m2": 35.2, "lowest_plasma_frequency_eV": 1.98, "highest_plasma_frequency_eV": 2.23, "resistivity_times_mean_free_path_along_best_axis_1e-16_ohm_m2": 32.6, "resistivity_times_mean_free_path_along_worst_axis_1e-16_ohm_m2": 42.2}, "ground_state": {"method": "r²SCAN", "program": "our DFT code", "energy_above_hull_meV_per_atom": 2, "magnetic_order_without_the_4f_moments_of_Nd": "antiferromagnetic", "kind_of_order_is_decided_in_this_method": false}, "notes_on_the_results": {"notes": ["The plasma frequency is 2.23 eV in the ab plane and 1.98 along c, with a root mean square of 2.15. On their own k-mesh, these sums have 0.40 states per eV and atom at the Fermi level.", "The resistivity times λ is 32.6 × 10⁻¹⁶ Ω m² in the ab plane and 42.2 along c, with a harmonic mean of 35.2.", "The remaining notes are on the crystal's structure and ground state.", "The magnetic order is undecided, since the lowest states are too close to rank with confidence."]}, "run_times": {"this_property": ["Our DFT code, r²SCAN single point with band energies, 7 runs (32 atoms, 200 k-points, spin-polarised): from 99 s (bands at 58 k-points) to 6.1 min (bands at 320 k-points) on 16 vCPUs, summing to 26 min.", "BoltzTraP2, band interpolation and Boltzmann transport, 4 runs (32 atoms, 18 bands): from 4 s (28 irreducible k-points) to 5 s (290 irreducible k-points) on 4 vCPUs (AMD EPYC), summing to 18 s.", "Together these used 7.1 vCPU-hours."]}}